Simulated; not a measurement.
{"series": "Capture at the levels of Ca_Al–Ga_Al in wurtzite AlN", "what_changes": "the charge", "about": "These values are gathered from the members' own records, and the series may have further members that aren't given here. A pair of members is compared in the methods that have both. The methods disagree on it if two put it in opposite orders, each by more than any stated margin, and it's otherwise too close to tell if one is within that margin. Signs are counted likewise. A percentage is null where the mean size is within the margin. Agreement between methods doesn't show that they're right.", "quantities": [{"quantity": "the level above the valence band, in eV", "methods_and_checks": ["DFT, in supercells of 120 to 224 sites, with the screened hybrid HSE06, r²SCAN with 1/ε∞ of exact exchange (DD-r²SCAN), the middle-range hybrid HISS and plain r²SCAN. Each has its own band edges and its own curves, along the line between the two charges' minima. A small v is a vacancy. HSE06's levels passed their lab check, missing 55 measured ones, mostly in Si, Ge and GaN, by 0.13 eV on average (10% of the gap), while HISS's and r²SCAN's failed it. HSE06's differences within a host missed by 0.14 eV, nearly their own mean size, its only three in oxides were about 0.4 eV too shallow, and no gate oxide or silicon nitride was checked."], "members": [{"member": "(+1/0)", "note": "Its own record has further notes.", "HSE06": 0.47, "HISS": 0.91, "r²SCAN": 0.04}, {"member": "(0/-1)", "note": "Its own record has further notes.", "HSE06": 1.08, "DD-r²SCAN": 1.62, "HISS": 1.52, "r²SCAN": 0.65}]}, {"quantity": "the mean of the two charges' relaxation energies, in eV", "methods_and_checks": ["DFT, in supercells of 120 to 224 sites, with the screened hybrid HSE06, r²SCAN with 1/ε∞ of exact exchange (DD-r²SCAN), the middle-range hybrid HISS and plain r²SCAN. Each has its own band edges and its own curves, along the line between the two charges' minima. A small v is a vacancy. These missed their lab check: 20 in HSE06, mostly in GaN, were too large by 0.17 eV on average (53% of their mean), as an offset and not a factor, though changes within a host were good to 28%."], "members": [{"member": "(+1/0)", "note": "Its own record has further notes. r²SCAN's rests on an extended curve.", "HSE06": 0.69, "DD-r²SCAN": 0.84, "HISS": 0.91, "r²SCAN": 0.41}, {"member": "(0/-1)", "note": "Its own record has further notes.", "HSE06": 0.72, "DD-r²SCAN": 0.82, "HISS": 0.87, "r²SCAN": 0.52}], "agreement": {"margin": 0.03, "all methods": {"on_each_member's_sign": {"agree": 2, "disagree": 0}, "on_each_pair's_order": {"agree": 0}}, "DD-r²SCAN against HSE06": {"on_each_member's_sign": {"agree": 2, "disagree": 0}, "on_each_pair's_order": {"agree": 0, "disagree": 0}, "mean_difference": 0.125, "mean_absolute_difference_as_percent_of_the_mean_size": 17.7, "mean_absolute_difference_in_changes_between_members_as_percent_of_their_mean_size": 166.7}, "HISS against HSE06": {"on_each_member's_sign": {"agree": 2, "disagree": 0}, "on_each_pair's_order": {"agree": 0, "disagree": 0}, "mean_difference": 0.185, "mean_absolute_difference_as_percent_of_the_mean_size": 26.2, "mean_absolute_difference_in_changes_between_members_as_percent_of_their_mean_size": 233.3}, "r²SCAN against HSE06": {"on_each_member's_sign": {"agree": 2, "disagree": 0}, "on_each_pair's_order": {"agree": 0, "disagree": 0}, "mean_difference": -0.24, "mean_absolute_difference_as_percent_of_the_mean_size": 34.0, "mean_absolute_difference_in_changes_between_members_as_percent_of_their_mean_size": 266.7}}}, {"quantity": "the classical barrier to capturing a hole, in eV, where the level is in the gap and the curves give one under 2.5", "methods_and_checks": ["DFT, in supercells of 120 to 224 sites, with the screened hybrid HSE06, r²SCAN with 1/ε∞ of exact exchange (DD-r²SCAN), the middle-range hybrid HISS and plain r²SCAN. Each has its own band edges and its own curves, along the line between the two charges' minima. A small v is a vacancy. These missed their lab check: half of 16 in HSE06 were 0.12 to 2.3 eV where the measured activation energy is under 0.09, so a high one doesn't show that the real capture is slow."], "members": [{"member": "(+1/0)", "note": "Its own record has further notes. HSE06's and DD-r²SCAN's rest on an extended curve.", "HSE06": 0.02, "DD-r²SCAN": 0.01, "HISS": 0.0, "r²SCAN": 0.09}, {"member": "(0/-1)", "note": "Its own record has further notes. HSE06's, DD-r²SCAN's, HISS's and r²SCAN's rest on an extended curve.", "r²SCAN": 0.05}]}]}